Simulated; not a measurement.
{"formula": "Y3Ga2Al", "space_group": "Pnma", "property": "relaxed structure and formation energy", "method": {"name": "r²SCAN", "program": "dft", "known_error": "On alloys and other crystals with few anions or none in our tests, it missed measured formation enthalpies by 0.05 eV per atom and volumes by 1.5% on average. Its competing phases and elements may have used any of our builds. Put on one zero, their energies agreed within 0.13 meV per atom in nine of ten, but about one magnetic run in fifty ended in another state."}, "notes": ["A learned potential took the relaxation's first steps, and DFT finished it. No distortion of lower symmetry was looked for, except any that an order of spins or orbitals brings, so the crystal may be unstable against one.", "The hull is built from a list of measured and predicted phases of these elements, in the same method. Most of those were relaxed by a learned potential and then loosely by DFT, which in a few left the potential's cell as it was.", "In our tests the cohesive energies of 22 transition metals missed by 0.4 eV per atom on average, and a compound carries its elements' errors in proportion.", "The states at the Fermi level are averaged over about 0.1 eV.", "A label such as Y1 counts that element's sites, in the structure's order.", "The formation energy is relative to hcp Y (ferromagnetic in r²SCAN, unlike the real metal; the moments lower that metal by about 40 meV per Y atom), α-Ga and fcc Al.", "Our list of phases has no other structure of this formula, so none was compared."], "caution": "Some of these results are doubtful; see the notes after them.", "values": {"formation_energy_eV_per_atom": -0.617, "energy_above_hull_meV_per_atom": 55, "cohesive_energy_eV_per_atom": 4.22, "band_gap_eV": 0.0, "states_at_fermi_level_per_eV_per_atom": 0.55, "unenhanced_sommerfeld_coefficient_mJ_per_K2_per_mol_of_atoms": 1.3, "density_g_per_cm3": 4.94, "volume_Å3_per_atom": 24.27, "magnetic_order": "ferromagnetic", "kind_of_order_is_decided_in_this_method": false, "net_moment_μB_per_formula_unit": 0.53, "dimensions_of_bonding": 3, "is_polar": false, "nearest_neighbours_Å": {"Ga–Al": 2.58, "Y–Al": 2.98, "Y–Ga": 2.98}, "neighbours": {"Y1": "5 Ga (2 at 2.98, 2 at 3.19 and 1 at 3.25 Å), 1 Al at 3.04 Å and 5 Y (1 at 3.71, 2 at 3.76 and 2 at 3.85 Å)", "Y2": "2 Al at 2.98 Å, 5 Ga (4 at 3.02 to 3.25 and 1 at 3.73 Å) and 5 Y (2 at 3.57, 1 at 3.63 and 2 at 3.85 Å)", "Y3": "5 Ga (2 at 3.06, 2 at 3.10 and 1 at 3.17 Å), 3 Al (2 at 3.14 and 1 at 3.16 Å) and 4 Y (2 at 3.57, 1 at 3.63 and 1 at 3.71 Å)", "Ga1": "1 Al at 2.58 Å and 8 Y (7 at 2.98 to 3.25 and 1 at 3.73 Å)", "Ga2": "2 Al at 2.58 Å (112° apart) and 7 Y at 3.02 to 3.25 Å", "Al": "3 Ga at 2.58 Å and 6 Y at 2.98 to 3.16 Å"}, "lowest_mixture_of_other_formulas": [{"formula": "Y3Ga2", "space_group": "I4/mcm", "share_of_atoms": 0.417, "formation_energy_eV_per_atom": -0.653, "structure_is_from": "the Materials Project"}, {"formula": "YGa", "space_group": "Cmcm", "share_of_atoms": 0.333, "formation_energy_eV_per_atom": -0.764, "structure_is_from": "the Materials Project"}, {"formula": "YAl2", "space_group": "Fd-3m", "share_of_atoms": 0.25, "formation_energy_eV_per_atom": -0.581, "structure_is_from": "the Materials Project"}], "energy_above_that_mixture_meV_per_atom": 55}, "structure": {"cell": {"a": 11.767, "b": 4.277, "c": 11.572}, "sites": [["Y", "4c", 0.0582, 0.25, 0.12], ["Y", "4c", 0.2036, 0.25, 0.8059], ["Y", "4c", 0.3694, 0.25, 0.0701], ["Ga", "4c", 0.3094, 0.25, 0.5023], ["Ga", "4c", 0.4796, 0.25, 0.8205], ["Al", "4c", 0.1318, 0.25, 0.3715]], "relaxed_in": "r²SCAN", "before_relaxation": {"source": "a calculated one from the Alexandria database", "space_group": "Pnma", "cell": {"a": 11.762, "b": 4.341, "c": 11.443}, "sites": [["Y", "4c", 0.0557, 0.25, 0.1225], ["Y", "4c", 0.2064, 0.25, 0.8082], ["Y", "4c", 0.3653, 0.25, 0.0738], ["Ga", "4c", 0.3124, 0.25, 0.5062], ["Ga", "4c", 0.4827, 0.25, 0.8224], ["Al", "4c", 0.1301, 0.25, 0.3771]]}}, "notes_on_the_results": {"notes": ["The magnetic order is undecided, since the lowest states are too close to rank with confidence. DFT often gives a metal weak moments that the real one lacks, so this one's may not be real."]}, "run_times": {"relaxation_and_ground_state": ["The learned potential PET-MAD, first guess at the structure, which DFT may not use (24 atoms): 14 s on 4 vCPUs (AMD EPYC).", "r²SCAN single point (24 atoms, 20 k-points, spin-polarised): 40 s on 4 vCPUs (AMD EPYC).", "r²SCAN single point, 11 runs: from 14 s (24 atoms, 72 k-points, light settings) to 6.3 min (48 atoms, 36 k-points, spin-polarised, light settings) on 16 vCPUs, summing to 14 min.", "r²SCAN relaxation, 2 runs (24 atoms, 84 k-points, 7 steps): 27 s and 1.8 min (spin-polarised) on 16 vCPUs (Intel Xeon).", "r²SCAN single point with band energies (24 atoms, 144 k-points, bands at 94 k-points, spin-polarised): 2.5 min on 16 vCPUs (Intel Xeon).", "Together these used 4.9 vCPU-hours."]}}